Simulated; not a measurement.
{"formula": "CsTlO2", "space_group": "R-3m", "property": "elastic stiffness", "method": {"name": "r²SCAN, from the stresses under strains of about 1% with the atoms relaxed, at 0 K", "program": "dft", "known_error": "In our tests of r²SCAN on semiconductors and insulators without moments, the bulk modulus was typically 6% from the measured one (167 crystals), and the shear modulus 4%, mostly too high (57)."}, "notes": ["The constants are the independent ones, in Voigt's notation, with x along a and y in the plane of a and b.", "The first three moduli are a polycrystal's, as Hill's means of Reuss's and Voigt's bounds, and they give the sound speeds and the Debye temperature. The hydrostatic bulk modulus is a single crystal's, in the limit of zero pressure. The minimum conductivity is Cahill's estimate of what vibrations alone would carry in the same solid fully disordered, at high temperature, and isn't the crystal's.", "An elastically stable crystal can still have unstable vibrations.", "The values leave out spin–orbit coupling.", "The remaining notes are on the crystal's structure and ground state.", "The gap in r²SCAN is typically 20 to 30% too narrow, by our tests."], "caution": "Some of these results are doubtful; see the notes after them.", "values": {"bulk_modulus_GPa": 80.2, "shear_modulus_GPa": 22.5, "young_modulus_GPa": 61.7, "poisson_ratio": 0.37, "elastically_stable": true, "elastic_constants_GPa": {"C11": 119, "C12": 87.7, "C13": 42.7, "C33": 139, "C44": 24.0, "C14": -7.6}, "density_g_per_cm3": 8.37, "hydrostatic_bulk_modulus_GPa": 79.9, "bulk_modulus_bounds_GPa": [79.9, 80.4], "shear_modulus_bounds_GPa": [18.7, 26.4], "universal_anisotropy_index": 2.1, "bulk_over_shear_modulus": 3.56, "young_moduli_along_x_y_z_GPa": [46.5, 46.5, 121], "linear_compressibilities_along_x_y_z_per_TPa": [3.83, 3.83, 4.84], "longitudinal_sound_speed_km_per_s": 3.63, "transverse_sound_speed_km_per_s": 1.64, "mean_sound_speed_km_per_s": 1.85, "debye_temperature_K": 209, "minimum_lattice_thermal_conductivity_W_per_m_K": 0.55}, "structure": {"cell": {"a": 3.551, "c": 20.112}, "sites": [["Cs", "3a", 0, 0, 0], ["Tl", "3b", 0, 0, 0.5], ["O", "6c", 0, 0, 0.2237]], "relaxed_in": "r²SCAN", "starting_structure": "a calculated one from the Materials Cloud three-dimensional crystals database, as copied in the data set Massive Atomic Diversity"}, "ground_state": {"method": "r²SCAN", "program": "dft", "energy_above_hull_meV_per_atom": 26, "magnetic_order": "none"}, "notes_on_the_results": {"notes": ["The crystal is so anisotropic that its polycrystal's shear modulus, and what follows from that, is only a rough guide.", "The remaining notes are on the crystal's structure and ground state.", "The crystal lies 26 meV per atom above another structure of this formula, one from OQMD in space group C2/c."]}, "run_times": {"this_property": ["r²SCAN relaxation in a fixed cell for the elastic constants, 4 runs (4 atoms, 256 k-points, 3 steps): 9 to 14 s each on 4 vCPUs (AMD EPYC), summing to 41 s."]}}